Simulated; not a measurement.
{"formula": "Ba3NiOs2O9", "space_group": "P-3m1", "property": "magnetic ground state among collinear orders", "method": {"name": "r²SCAN+U (U = 2.4 eV on Ni)", "program": "dft", "known_error": "On oxides and halides with a U in our tests, it told rightly whether a magnet has a net moment or is an antiferromagnet in 158 of 184, missed measured ordered moments by 0.3 μB on average, and gave an order to 10 of 11 that really have none. Its competing phases and elements may have used any of our builds. Put on one zero, their energies agreed within 0.13 meV per atom in nine of ten, but about one magnetic run in fifty ended in another state."}, "notes": ["The moments are spins alone, and a site's is that within a sphere whose radius is about 0.4 of its atom's shortest bond. That holds only a third to three quarters of a 4d or 5d ion's spin.", "A label such as O2 counts that element's sites, in the structure's order.", "The values with spin–orbit coupling rest on a further run, with no atom moved and the spins started along c. All the others leave it out.", "With spin–orbit coupling a gap in r²SCAN+U is usually too narrow, so it needn't be nearer the real one than the gap without.", "The magnetic orders were compared without spin–orbit coupling, which is strong on Os, and can change which is lowest."], "caution": "Some of these results are doubtful; see the notes after them.", "structure": {"cell": {"a": 5.695, "c": 6.987}, "sites": [["Ba", "1a", 0, 0, 0], ["Ba", "2d", "1/3", "2/3", 0.3419], ["Ni", "1b", 0, 0, 0.5], ["Os", "2d", "1/3", "2/3", 0.8336], ["O", "3e", 0.5, 0, 0], ["O", "6i", 0.1726, 0.8274, 0.6758]], "relaxed_in": "r²SCAN+U (U = 2.4 eV on Ni)", "starting_structure": "a calculated one, made by putting other elements into a structure from the Materials Project or the Crystallography Open Database and relaxing it with the learned potential PET-OMat"}, "values": {"magnetic_order": "antiferromagnetic", "kind_of_order_is_decided_in_this_method": true, "net_moment_μB_per_formula_unit": 0.0, "site_moments_μB": {"Ni": [1.75, -1.75], "Os": [1.17, -1.17], "O2": [0.18, -0.18]}, "with_spin_orbit": {"sizes_of_spin_moments_μB": {"Ni": 1.75, "Os": 1.13, "O": {"from": 0.0, "to": 0.18}}}, "without_it_on_the_same_k_points": {"sizes_of_spin_moments_μB": {"Ni": 1.75, "Os": 1.17, "O": {"from": 0.0, "to": 0.18}}}, "list_of_orders_from_another_structure_or_filling": [{"order": "the ground state's order (spins opposed in all of the Os–Os pairs at 3.96 Å and none of the Ni–Os pairs at 4.04 Å)", "energy_meV_per_magnetic_atom": -266}, {"order": "spins opposed in all of the Os–Os pairs at 3.96 Å and half of the Ni–Os pairs at 4.04 Å", "energy_meV_per_magnetic_atom": -254}, {"order": "spins opposed in all of the Os–Os pairs at 3.96 Å and all of the Ni–Os pairs at 4.04 Å", "energy_meV_per_magnetic_atom": -231}, {"order": "parallel spins (no moment on Os)", "energy_meV_per_magnetic_atom": 0}]}, "ground_state": {"method": "r²SCAN+U", "program": "dft", "energy_above_hull_meV_per_atom": 0}, "notes_on_the_results": {"notes": ["By their coarse meshes of k-points, the list's energies can be several meV off.", "The runs in the list of orders had another structure, spin state or filling of the orbitals than the ground state, so their energies don't measure the coupling of its spins.", "Spins are opposed in all of the Os–Os pairs at 4.03 Å and in none of the Ni–Os pairs at 4.03 Å. The spins form (001) layers 2.3 Å apart, three up and three down. The pairs that O bridges at over 140° are Os–O–Os at 4.03 Å (180°), all opposed; and Ni–O–Os at 4.03 Å (179°), all parallel.", "This is the lowest state found from 18 collinear starts. The list's distances and energies, per Ni or Os atom, are from rougher runs with fewer k-points, on the structure to which parallel spins first relaxed. With the two compared states relaxed and with the full k-points, this state lies 152 meV per Ni or Os atom below parallel spins. The list leaves out further states, from −198 up. In the list, the state at 0 is a metal.", "Parallel spins gain 141 meV per Ni or Os atom when they are relaxed from the opposed order's symmetrised structure and larger moments. That shifts atoms by up to 0.09 Å, and the gain includes any tilts or other moves that come with it. The comparison of the orders is with that state.", "The ground state's band edges weren't searched for again with spin–orbit coupling, so its gap with that may be too wide.", "The crystal has moments on Os, which has no U, and in our tests on such compounds the gap in r²SCAN+U was typically a third of HSE06's."]}}